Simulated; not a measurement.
{"formula": "GdCu2", "space_group": "Imma", "property": "plasma frequency and Fermi velocity", "method": {"name": "r²SCAN", "program": "The DFT code and BoltzTraP2 26.3.1", "known_error": "In our tests on 28 metals, its plasma frequencies missed the measured ones by 13% in the median and were mostly too high, most of all in the magnets Fe and FeSn, at 1.7 and 2.6 times the measured."}, "notes": ["BoltzTraP2 interpolated the bands from 5821 irreducible k-points. The sums over the Fermi surface are at 300 K, without spin–orbit coupling. The plasma frequency is Drude's, unscreened. All electrons are taken to have one mean free path λ, which isn't calculated. Correlations that make electrons heavier are left out.", "These are the figures of the magnetic order that is given, and can change much with that order.", "The remaining notes are on the crystal's structure and ground state.", "r²SCAN can choose the wrong magnetic order in a metal."], "caution": "The crystal's structure or ground state is in some doubt; see the notes after the results.", "structure": {"cell": {"a": 4.282, "b": 6.887, "c": 7.292}, "sites": [["Gd", "4e", 0, 0.25, 0.0432], ["Cu", "8h", 0, 0.0536, 0.665]], "relaxed_in": "r²SCAN", "starting_structure": "a calculated one from the Materials Project"}, "values": {"plasma_frequency_eV": 3.46, "rms_fermi_velocity_1e5_m_per_s": 3.76, "resistivity_times_mean_free_path_1e-16_ohm_m2": 16.8, "lowest_plasma_frequency_eV": 2.96, "highest_plasma_frequency_eV": 3.81, "resistivity_times_mean_free_path_along_best_axis_1e-16_ohm_m2": 15.0, "resistivity_times_mean_free_path_along_worst_axis_1e-16_ohm_m2": 21.4}, "ground_state": {"method": "r²SCAN", "program": "dft", "energy_above_hull_meV_per_atom": 0, "magnetic_order": "antiferromagnetic"}, "notes_on_the_results": {"notes": ["The plasma frequency is 3.81 eV along a, 3.56 along c and 2.96 along b, with a root mean square of 3.46. On their own k-mesh, these sums have 0.58 states per eV and atom at the Fermi level.", "The resistivity times λ is 15.0 × 10⁻¹⁶ Ω m² along a, 15.4 along c and 21.4 along b, with a harmonic mean of 16.8.", "The remaining notes are on the crystal's structure and ground state.", "Learned potentials relaxed some other structures of this formula and put them higher, and DFT didn't calculate them, so one may still be lower."]}, "run_times": {"this_property": ["r²SCAN single point with band energies, 32 runs (12 atoms, 432 k-points, spin-polarised): from 41 s (bands at 113 k-points) to 79 s (bands at 320 k-points) on 16 vCPUs (AMD EPYC), summing to 32 min.", "BoltzTraP2, band interpolation and Boltzmann transport, 4 runs (12 atoms, 16 bands): from 5 s (113 irreducible k-points) to 24 s (1,989 irreducible k-points) on 4 vCPUs (AMD EPYC), summing to 42 s.", "BoltzTraP2, band interpolation and Boltzmann transport (12 atoms, 16 bands, 5,821 irreducible k-points): 3.0 min on 32 vCPUs (AMD EPYC).", "Together these used 10 vCPU-hours."]}}